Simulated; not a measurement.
{"formula": "CuZnPu2O8", "space_group": "Cmmm", "property": "altermagnetism and spin splitting", "method": {"name": "r²SCAN+U (U = 1 eV on Pu)", "program": "dft", "known_error": "Its classing of a given order agreed with a second analysis for all 137 antiferromagnets in our tests, so it is as sure as the calculated order and structure."}, "notes": ["The values leave out spin–orbit coupling.", "The remaining notes are on the crystal's structure and ground state.", "The moments on plutonium are the spins alone, without the orbital moment, which opposes the spin and is usually as large or larger. The real moments on plutonium, and their order, may be quite different, or they may vanish.", "r²SCAN+U can choose the wrong magnetic order, or give one to a crystal that really has none."], "caution": "The crystal's structure or ground state is in some doubt; see the notes after the results.", "values": {"is_altermagnet": false, "largest_spin_moment_within_a_sphere_μB": 1.93}, "structure": {"cell": {"a": 6.352, "b": 6.518, "c": 7.065}, "sites": [["Cu", "2a", 0, 0, 0], ["Zn", "2d", 0, 0, 0.5], ["Pu", "4l", 0, 0.5, 0.2492], ["O", "4g", 0.2937, 0, 0], ["O", "4h", 0.2976, 0, 0.5], ["O", "8n", 0, 0.2124, 0.2479]], "relaxed_in": "r²SCAN+U (U = 1 eV on Pu)", "starting_structure": "a calculated one from the Alexandria database"}, "ground_state": {"method": "r²SCAN+U", "program": "dft", "energy_above_hull_meV_per_atom": 143, "magnetic_order": "antiferromagnetic"}, "notes_on_the_results": {"notes": ["In the calculated order, spins are parallel out to 3.54 Å, and opposed in all of the Cu–Pu pairs at 3.63 Å and in none at 3.70 Å. The real crystal's pattern can be another.", "It isn't an altermagnet, since a translation takes one spin's atoms to the other's, which makes the two spins' bands the same at every k-point. None of the orders that were searched is one.", "The remaining notes are on the crystal's structure and ground state.", "An order of the f orbitals strains the crystal by up to 0.9% and shifts atoms by up to 0.09 Å, which is averaged out in the structure that is given.", "The crystal has moments on Cu, which has no U, and in our tests on such compounds the gap in r²SCAN+U was typically a third of HSE06's."]}}